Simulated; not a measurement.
{"material": "amorphous Al₈₂Si₁₈ oxide", "nominal_atomic_percent": {"Al": 31.66, "O": 61.39, "Si": 6.95}, "how_its_cells_were_made": "The learned potential PET-MAD-S 1.6 cooled 6 melts of about 101 atoms (starting temperature 3100 to 3700 K) at 69 to 82 K/ps, with its pressure corrected to DFT's, to 45% of their starting temperature, and then to 300 K in a few ps. VASP, in r²SCAN+rVV10 without spin, then relaxed each glass's atoms and volume at 0 K. Springs kept the hot anions from pairing. So fast a quench leaves more disorder than a real glass has, and the composition may really crystallise or unmix.", "cells": 6, "density": {"method": "The volume that VASP's r²SCAN+rVV10 gave after the learned potential's quench.", "known_error": "It was 4% from the measured density (root mean square) in 45 oxide glasses and dense films.", "g_per_cm3": 3.05}, "thermal_conductivity": {"method": "Calculated by the harmonic theory of Allen and Feldman, in r²SCAN+rVV10 without spin, by our plane-wave PAW DFT code. That relaxed each cell's atoms again at its volume, to 0.003 eV/Å, and found its force constants by perturbation theory, at 500 eV and Γ. They were interpolated to 4×4×4 wavevectors, with the long-ranged forces of the Born charges. A mode's diffusivity sums its couplings to the others by the heat flux, and we gave that sum's delta function a Gaussian's standard deviation of 1.5 to 1.6 meV, which is four spacings of the lower half of the modes. The modes have Bose–Einstein statistics, and the structure is frozen at every temperature. Anharmonicity, the long free paths of sound waves, any electrons' heat and a film's interfaces are left out.", "known_error": "It usually reads low, and it failed its check on films. For about 55 bulk oxide glasses at room temperature, it gave a median 0.8 of the measured value, and 0.65 to 1.1 for eight in ten. About a quarter of those were measured as diffusivities, which we multiplied by our own heat capacities. For 19 oxide and nitride films the median was 0.8 too, but that range was 0.5 to 1.6, and it predicted the changes between one laboratory's films no better than assuming none. In–Zn and In–Ga–Zn oxides read 0.45 to 0.75, and no oxide of Hf or Zr could be checked. Other temperatures are nearly unchecked, and the cold values can be much lower still, as Si₃N₄'s was at 100 K.", "numerical_tests": "In tests on three to fourteen oxide cells each, other k-points, a higher cutoff or HSE06 moved the value at 300 K by under 2%. Twice the atoms moved Al₂O₃'s by 2%, and SiO₂'s by −1 ± 8%. VASP's force constants, with our own sum, agreed within 3% in two cells.", "cautions": ["Some of these results are doubtful; see the notes after them."], "at_300_k_w_per_m_k": 1.38, "its_standard_error_over_the_cells": 0.03, "by_cell_at_300_k_w_per_m_k": {"1": 1.37, "2": 1.26, "3": 1.33, "4": 1.43, "5": 1.43, "6": 1.48}, "thermal_diffusivity_at_300_k_mm2_per_s": 0.586, "by_temperature_w_per_m_k": {"100 K": 0.532, "150 K": 0.839, "200 K": 1.08, "250 K": 1.25, "300 K": 1.38, "400 K": 1.55, "500 K": 1.65, "600 K": 1.71}, "notes_on_the_results": {"cautions": ["In cells 4 and 5, halving or doubling the Gaussian changes the value at 100 K by 10 to 11%."]}}, "minimum_thermal_conductivity": {"method": "Cahill and Pohl's formula, for comparison, with the speeds of sound from Voigt's averages of VASP's r²SCAN+rVV10 elastic constants. For those a learned potential proposed how the ions follow a strain.", "known_error": "For about 75 oxides and nitrides, the value at 300 K was a median 1.0 times the measured one, and 0.7 to 1.6 for eight in ten. Such cells' Young's moduli average about a fifth under the measured ones, so the speeds are probably a tenth low.", "longitudinal_and_transverse_speeds_km_per_s": [7.59, 4.16], "at_300_k_w_per_m_k": 1.4, "at_high_temperature_w_per_m_k": 1.8}, "thermodynamics": {"method": "Our harmonic sums over the same r²SCAN+rVV10 modes of our DFT code, at constant volume.", "known_error": "They weren't checked against measurements. They leave out anharmonicity, expansion, the glass transition and the configurational entropy.", "heat_capacity_j_per_g_k": {"100 K": 0.223, "150 K": 0.393, "200 K": 0.545, "250 K": 0.672, "300 K": 0.774, "400 K": 0.917, "500 K": 1.01, "600 K": 1.06}, "vibrational_entropy_at_300_k_j_per_k_and_mole_of_atoms": 13.0, "zero_point_energy_mev_per_atom": 94.1}, "vibrations": {"method": "Our sums over the same harmonic r²SCAN+rVV10 modes and Allen–Feldman diffusivities of our DFT code, with the cells pooled. A participation ratio is 1 where all atoms share a mode's energy equally.", "known_error": "They weren't checked against measurements. In four cells of various glasses, VASP's wavenumbers agreed within about 5 cm⁻¹ (root mean square). So small a cell describes the lowest band poorly, and overstates a localised mode's participation ratio.", "columns": ["per cent of the modes", "their mean diffusivity in mm²/s", "per cent of the conductivity at 300 K", "their mean participation ratio at Γ", "per cent of the infrared intensity at Γ, by the Born charges of every cell"], "by_wavenumber_per_cm": {"0 to 100": [2.4, 1.372, 9.0, 0.36, 0.4], "100 to 200": [10.4, 0.776, 20.9, 0.48, 1.5], "200 to 300": [13.8, 0.673, 22.4, 0.49, 3.5], "300 to 400": [14.5, 0.598, 18.7, 0.49, 8.7], "400 to 500": [12.1, 0.532, 12.0, 0.48, 11.1], "500 to 600": [11.2, 0.451, 7.9, 0.43, 13.9], "600 to 700": [10.5, 0.326, 4.4, 0.38, 16.2], "700 to 800": [8.7, 0.275, 2.5, 0.3, 17.8], "800 to 900": [6.8, 0.247, 1.4, 0.2, 11.1], "900 to 1000": [5.0, 0.204, 0.6, 0.13, 6.6], "1000 to 1100": [2.8, 0.122, 0.2, 0.07, 4.8], "1100 to 1200": [1.6, 0.16, 0.1, 0.05, 4.4], "1200 to 1300": [0.1, 0.171, 0.0, null, 0.0]}}, "dielectric_response": {"method": "Perturbation theory in r²SCAN+rVV10 by our DFT code, on a shifted 2×2×2 mesh, with the ions' part from the harmonic modes at Γ. One soft mode can dominate that part in a cell, so these are medians over every cell.", "known_error": "These weren't themselves checked against measurements. In 356 oxide cells both constants were a median 2% above those of a method in VASP, whose static constant erred by about 25% against measured oxides. That one was 1.6 to 1.8 times too high for five of nine films with much La or Zr, and only 0.4 to 0.6 of the four highest measured constants, those of Nb₂O₅, SrTa₂O₆, LaLuO₃ and a bismuth borate.", "electronic_dielectric_constant": 2.71, "static_dielectric_constant": 8.25, "mean_born_charges_e": {"Al": 2.78, "O": -1.79, "Si": 3.16}}, "run_times": ["r²SCAN+rVV10 relaxation, perturbation theory with a field and Allen–Feldman sums in our DFT code, 6 runs (101 atoms): 319 to 390 s each on 16 vCPUs (AMD EPYC)."]}